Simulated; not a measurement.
{"title": "Selective deposition: a molecule's loss from a full layer of SiMe₃(NMe₂) [(dimethylamino)trimethylsilane] on hydroxylated monoclinic ZrO₂(-111), with 4.5 bridging OH per nm², by H₂ [hydrogen]", "notation": "A star marks what is bound to the surface. Where an atom or a bond is called the face's, it may be the layer's.", "scope": "Only a few sorts of loss were searched, and “the by-product” is whatever leaves the layer. No other isomer of what leaves was searched.", "series": [{"series": "Selective deposition: a molecule's loss from a layer of SiMe₃(NMe₂) [(dimethylamino)trimethylsilane] on each surface, by H₂ [hydrogen]", "what_changes": "the surface"}, {"series": "Selective deposition: a molecule's loss from a layer of each inhibitor on hydroxylated monoclinic ZrO₂(-111), with 4.5 bridging OH per nm², by H₂ [hydrogen]", "what_changes": "the inhibitor"}, {"series": "Selective deposition: a molecule's loss from a layer of SiMe₃(NMe₂) [(dimethylamino)trimethylsilane] on hydroxylated monoclinic ZrO₂(-111), with 4.5 bridging OH per nm², by each co-reactant", "what_changes": "the co-reactant"}], "method": {"slab": "The slab was cut from the bulk crystal, with 3 trilayers, of which the lowest is held. Water was split on it, at places that were sought with the learned potential PET-MAD and ranked in r²SCAN+rVV10. Its back has the same ending, which is held too. It carries a layer of SiC₃H₉ from SiMe₃(NMe₂), held by Si–O bonds, in place of some of the face's H (SiMe₃(NMe₂) + H* → SiC₃H₉* + C₂H₇N), with 4 in the cell, or 3.0 per nm². Learned potentials proposed that packing, and it's full by our own criterion. For each sort of loss up to three molecules were tried, from the half that the potential finds better held (or the nearest pairs, for a disulfide), and the easiest is given. A weaker one may go sooner, and the last ones later. For this record DFT relaxed all but the 45 held atoms of the slab's 174 (Zr₃₆Si₄C₁₂H₄₄O₇₈), in a periodic cell of 11.97 by 12.18 Å at 114° (1.33 nm²) that is 30 Å high.", "dft": "Plane-wave PAW DFT in our DFT code, with a cutoff of 540 eV (around which the plane waves fade out), the Γ point alone, Gaussian smearing of 0.01 eV and a dipole correction. Each gas is one molecule in a box, at the same cutoff. Structures were converged on r²SCAN+rVV10's own forces, to 0.03 eV/Å unless a doubt says otherwise, by our optimiser, in which a learned potential only chooses the next point. Each energy is then a single point with a search for lower electronic states, magnetic ones included. The values in HSE06-D3(BJ), optB88-vdW, rev-vdW-DF2 and ωB97M-V are such single points on r²SCAN+rVV10's structures, and not those methods' own minima or saddles. VASP 6.6.1 repeated r²SCAN+rVV10's single points, with its own PAW datasets and a cutoff of 600 eV.", "search_for_poses": "The bound state is the lowest unreacted one that the searches for reactions met, so only places near the reacting sites were tried.", "search_for_reactions": "The sorts of reaction were chosen by rule, from the molecule's groups and the face's sites. Each was searched with the potential PET-MAD (PET-MAD-S 1.6, learned from r²SCAN without spin), with D3(BJ) added, from many docked starts at a few sites of each kind, by climbing from half-made bonds and by driving them. DFT followed the likeliest paths of the likeliest sorts, going by their tops and by how firmly their products are held. A product is its own path's, and a lower one may lie at another site. A saddle has a negative curvature in DFT, and was followed down on both sides. No barrier was searched for between the gas, the bound state and a path's own start. A lower path, or another reaction altogether, may exist.", "warnings": "The optimiser's points go through the program's interface for dynamics, which can warn of a trajectory's energy whenever the search jumps to an unrelated structure. A real change of electronic state at a given structure shows against its single point, and is then listed as a doubt.", "states": "All of these are r²SCAN+rVV10's, unless a key names another method. An atom's number is its place in the cell, and a bonded neighbour is any atom within about 1.3 times the sum of the covalent radii, which at a saddle can be a mere contact. Energies count from the surface before the step, with any arriving gas far away. An imaginary wavenumber is from DFT's curvature along a direction that the optimiser's model gave, so its size is a lower limit. A slab's gap and edges are those of the whole thin slab at its k-points, surface states and underside included, so they aren't the material's own. Where a molecule has no bound empty level, its LUMO is a state of its box. The dipole is the whole cell's, and is positive where its positive end is on top. Lists of vibrations hold the other atoms still, and so can give a smaller imaginary one. Positions are those of the molecule and the atoms that hold it, with the vacuum along +z."}, "known_errors": ["This method's transition states missed our check against measurements: r²SCAN+rVV10 put 18 of 19, mostly of small molecules on silicon and metals, lower against the gas than experiments do, and was off by 0.38 eV on average (76% of their mean size, or 3.7 decades in a rate at 250 °C), and rev-vdW-DF2 by 0.30 eV (59%). A second check judged r²SCAN+rVV10's mean errors by pass marks that we fixed beforehand. Its measurements are mostly of small molecules, and its desorptions mostly of weakly bound ones, near 200 K. The 55 free-energy barriers to desorption from metals were 22% off, mostly too high, which passes, but is no better than guessing one value for all (rev-vdW-DF2 was 30% off, mostly too low, and misses). Without Au and Ag r²SCAN+rVV10's error is 32%, which would miss. The 31 on bare oxides and graphite were 18% off, which passes (rev-vdW-DF2 was 29% off, and misses). The 20 prefactors of desorption were 1.5 decades off, mostly too high, which only just passes, but is no better than guessing one value for all. The 16 free-energy barriers to a first reaction on metals were 26% off, mostly too low, which misses (rev-vdW-DF2 was 26% off, mostly too low, and misses). The 14 free-energy barriers to a layer's decomposition on metals were 51% off, mostly too high, which misses, and is no better than guessing one value for all (rev-vdW-DF2 was 50% off, and misses). The worst was four times too high, in a perfect layer that left its fragments no free site, and 3 more layers gave no value. The 10 chances that a precursor reacts at a collision were 4.2 decades off, too high in 8, which misses, and is no better than guessing one value for all (rev-vdW-DF2 was 4.0 decades off, too high in 8, and misses). About half of those references are our estimates from the dose that saturates a face, whereas the calculation is for its best site. The 12 chances that H₂ or CH₄ reacts at a collision with a metal were 1.6 decades off, too high in 12, which passes (rev-vdW-DF2 was 1.0 decades off, too high in 10, and passes). The 43 full layers' densities were 27% off, which misses. On metals the outcome was right for 42 of 43 molecules that react on heating, and 18 of 27 that leave whole, which misses. Another 5 of its slowest cases hadn't ended. No rate was checked for a precursor of Mo, Ru or Hf, on a native oxide, or for any precursor on a layer.", "Outside the rates, energies are electronic ones, extrapolated to no smearing, with no zero-point, thermal or entropy terms and no spin–orbit coupling. They hold for this slab and coverage, and the slab's size wasn't varied for this case.", "The layer is one small, perfect patch, and its neighbours' rearranging adds noise to every energy. A molecule beside a gap, a step or an earlier loss may go much sooner. One that has made further bonds to the face or to its neighbours, which this layer leaves out, may go much later.", "These are calculated steps on ideal slabs, and no forecast of whether or where a film grows, even where the methods agree. A rule that we built on such steps called 22 of 50 published cases of selective deposition rightly (44%), where always saying “no selectivity” gets 25."], "binding": {"value": {"quantity": "adsorption energy, which is negative where it binds. With its sign turned it's the barrier to desorption, if none lies in the way of adsorption", "eV": {"r²SCAN+rVV10": -0.03, "HSE06-D3(BJ)": -0.05, "optB88-vdW": -0.06, "rev-vdW-DF2": -0.04, "ωB97M-V": -0.04, "r²SCAN+rVV10 in VASP": -0.03}, "agreement": "The slab's 5 methods with dispersion agree on the sign, and span 0.03 eV."}, "held_by": "no bond or hydrogen bond, going by distances", "shortest_distances_Å": {"its H to the face's H": 2.75}, "states": {"the surface alone": {"bonded_neighbours_Å": {"H142": "C141 1.09", "H147": "C145 1.10"}, "bader_charges_e": {"H142": 0.01, "H147": 0.0}, "gap_eV": {"r²SCAN+rVV10": 4.28, "HSE06-D3(BJ)": 5.37}, "band_edges_from_the_vacuum_eV": {"r²SCAN+rVV10": {"highest_filled": -6.2, "lowest_empty": -1.92}, "HSE06-D3(BJ)": {"highest_filled": -6.9, "lowest_empty": -1.53}}, "dipole_e_Å": 0.13}, "the free molecule": {"bonded_neighbours_Å": {"H175": "H176 0.74", "H176": "H175 0.74"}, "bader_charges_e": {"H175": 0.0, "H176": 0.0}, "homo_lumo_gap_eV": {"r²SCAN+rVV10": 10.91, "HSE06-D3(BJ)": 11.49}}, "the bound molecule": {"bonded_neighbours_Å": {"H142": "C141 1.09", "H147": "C145 1.10", "H175": "H176 0.74", "H176": "H175 0.74"}, "bader_charges_e": {"H142": 0.01, "H147": 0.0, "H175": 0.0, "H176": 0.0, "sum over the atoms from the gas": 0.0}, "gap_eV": {"r²SCAN+rVV10": 4.28, "HSE06-D3(BJ)": 5.38}, "dipole_e_Å": 0.15}}, "vibrations": {"method": "r²SCAN+rVV10, harmonic, with imaginary wavenumbers written as negative", "moving_atoms": "H2", "zero_point_energy_less_the_reactants_eV": 0.02, "wavenumbers_per_cm": [4412, 109, 103, 56, 34, -33]}, "positions_Å": "C141 5.11 7.15 17.80; H142 4.84 7.02 18.85; C145 5.52 4.18 17.46; H147 5.40 3.96 18.53; H175 5.40 5.20 21.24; H176 4.75 5.19 20.90"}, "reactions": [{"sort": "the group's replacement by the co-reactant", "equation": "C₃H₉OSi* + H₂ → C₃H₁₀OSi + H*", "reacting_bonds": {"where_the_path's_search_began": "at a Zr atom bonded to seven O, for the second molecule that was tried", "bonds_to_form": ["H176–O119", "H175–Zr97"], "bonds_to_break": ["H175–H176"], "bonds_free_to_break_or_stay": ["O119–Zr97"]}, "outcome": "One saddle was found on the path. Another proposed path has a saddle 0.33 eV lower in r²SCAN+rVV10, but was passed over, as its product was poorer or its other stages higher or not found.", "values": [{"quantity": "barrier, from the bound molecule to the highest saddle", "eV": {"r²SCAN+rVV10": 1.13, "HSE06-D3(BJ)": 1.15, "optB88-vdW": 1.25, "rev-vdW-DF2": 1.18, "ωB97M-V": 1.26, "r²SCAN+rVV10 in VASP": 1.12}, "agreement": "The slab's 5 methods with dispersion span 0.13 eV, or 12% of r²SCAN+rVV10's value."}, {"quantity": "energy of the highest saddle, from the reactants apart", "eV": {"r²SCAN+rVV10": 1.1, "HSE06-D3(BJ)": 1.09, "optB88-vdW": 1.19, "rev-vdW-DF2": 1.14, "ωB97M-V": 1.21, "r²SCAN+rVV10 in VASP": 1.09}, "agreement": "The slab's 5 methods with dispersion agree on the sign, and span 0.12 eV, or 11% of r²SCAN+rVV10's value."}, {"quantity": "reaction energy with all the products on the surface, from the reactants apart"}, {"quantity": "reaction energy with the by-product in the gas, from the reactants apart", "eV": {"r²SCAN+rVV10": 2.08, "HSE06-D3(BJ)": 2.17, "optB88-vdW": 2.24, "rev-vdW-DF2": 1.94, "ωB97M-V": 2.12, "r²SCAN+rVV10 in VASP": 2.1}, "agreement": "The slab's 5 methods with dispersion agree on the sign, and span 0.30 eV, or 14% of r²SCAN+rVV10's value."}, {"quantity": "desorption energy of the by-product, which includes the surface's relaxation afterwards, with no barrier searched for", "eV": {"r²SCAN+rVV10": 1.09, "HSE06-D3(BJ)": 1.24, "optB88-vdW": 1.2, "rev-vdW-DF2": 0.94, "ωB97M-V": 1.13, "r²SCAN+rVV10 in VASP": 1.11}, "agreement": "The slab's 5 methods with dispersion agree on the sign, and span 0.30 eV, or 28% of r²SCAN+rVV10's value."}], "states": [{"state": "the path's start", "is": "a minimum", "energy_eV": 0.36, "lengths_Å": {"H176–O119": 2.26, "H175–Zr97": 3.19, "H175–H176": 0.74, "O119–Zr97": 2.07}}, {"state": "the saddle", "is": "a saddle", "energy_eV": 1.1, "lengths_Å": {"H176–O119": 1.2, "H175–Zr97": 2.11, "H175–H176": 1.03, "O119–Zr97": 2.47}, "angles_deg": {"H175–H176–O119": 163, "Zr97–O119–H176": 61, "H176–H175–Zr97": 79, "O119–Zr97–H175": 57}, "imaginary_wavenumber_per_cm": 601, "bonded_neighbours_Å": {"Zr97": "O110 2.05, O89 2.13, O95 2.20, O86 2.21, O107 2.22, O77 2.27, O119 2.47, H175 2.11, H176 2.16", "O119": "H176 1.20, Si162 1.66, Zr97 2.47", "H175": "Zr97 2.11", "H176": "O119 1.20, Zr97 2.16"}, "bader_charges_e": {"Zr97": 2.64, "O119": -1.47, "H175": -0.47, "H176": 0.41}, "gap_eV": {"r²SCAN+rVV10": 4.17, "HSE06-D3(BJ)": 5.15}, "dipole_e_Å": 0.18}, {"state": "the path's end", "is": "a minimum", "energy_eV": 0.99, "lengths_Å": {"H176–O119": 1.0, "H175–Zr97": 2.0, "H175–H176": 1.46, "O119–Zr97": 3.07}, "bonded_neighbours_Å": {"Zr97": "H175 2.00, O110 2.04, O89 2.14, O86 2.18, O95 2.21, O107 2.21, O77 2.24", "O119": "H176 1.00, Si162 1.67", "H175": "Zr97 2.00", "H176": "O119 1.00"}, "bader_charges_e": {"Zr97": 2.59, "O119": -1.47, "H175": -0.58, "H176": 0.56}, "gap_eV": {"r²SCAN+rVV10": 3.93, "HSE06-D3(BJ)": 4.86}, "dipole_e_Å": 0.19}, {"state": "the surface after the step", "is": "a minimum", "lengths_Å": {"H175–Zr97": 1.99}, "bonded_neighbours_Å": {"Zr97": "H175 1.99, O110 2.04, O89 2.17, O86 2.19, O95 2.20, O107 2.20, O77 2.23", "H175": "Zr97 1.99"}, "bader_charges_e": {"Zr97": 2.58, "H175": -0.59}, "gap_eV": {"r²SCAN+rVV10": 3.71, "HSE06-D3(BJ)": 4.64}, "band_edges_from_the_vacuum_eV": {"r²SCAN+rVV10": {"highest_filled": -5.54, "lowest_empty": -1.83}, "HSE06-D3(BJ)": {"highest_filled": -6.07, "lowest_empty": -1.43}}, "dipole_e_Å": 0.21}, {"state": "the leaving gas", "is": "a molecule of SiC₃H₁₀O", "lengths_Å": {"H176–O119": 0.96}, "bonded_neighbours_Å": {"O119": "H176 0.96, Si162 1.66", "H176": "O119 0.96"}, "bader_charges_e": {"O119": -1.43, "H176": 0.58}, "homo_lumo_gap_eV": {"r²SCAN+rVV10": 6.59, "HSE06-D3(BJ)": 6.98}}], "vibrations_at_its_top": {"method": "r²SCAN+rVV10, harmonic, with imaginary wavenumbers written as negative", "moving_atoms": "C3H12OSi", "zero_point_energy_less_the_reactants_eV": 0.1, "wavenumbers_per_cm": [3464, 3134, 3119, 3113, 3091, 3076, 3057, 3017, 3009, 2968, 1692, 1641, 1483, 1453, 1451, 1444, 1437, 1436, 1268, 1258, 1251, 1245, 1025, 899, 888, 854, 843, 794, 767, 743, 702, 686, 677, 658, 625, 611, 351, 313, 307, 279, 223, 211, 207, 158, 149, 143, 123, 86, 68, 48, -558]}, "positions_Å": {"the saddle": "Zr97 7.73 2.07 14.33; O119 7.76 1.33 16.68; Si162 8.72 1.00 17.99; C163 9.97 -0.34 17.63; H164 10.78 0.05 17.00; H165 10.45 -0.65 18.56; H166 9.53 -1.22 17.17; C167 9.71 2.51 18.50; H168 10.34 2.25 19.36; H169 9.08 3.35 18.79; H170 10.38 2.83 17.70; C171 7.60 0.51 19.40; H172 6.95 1.35 19.67; H173 8.17 0.22 20.29; H174 6.96 -0.33 19.13; H175 8.23 3.35 15.93; H176 8.01 2.47 16.43", "the surface after the step": "O77 7.31 2.00 12.06; O86 9.03 3.69 13.38; O89 8.13 0.08 13.68; O95 6.54 3.95 13.95; Zr97 7.75 2.14 14.25; O107 9.77 1.61 14.93; O110 5.88 1.59 14.86; H175 8.23 3.39 15.72"}}, {"sort": "the group's removal with the co-reactant", "equation": "C₃H₉Si* + H₂ → C₃H₁₀Si + H*", "reacting_bonds": {"where_the_path's_search_began": "with its hydrogen going to an O atom bonded to one Si and one Zr, for the first molecule that was tried", "bonds_to_form": ["Si123–H175", "H176–O120"], "bonds_to_break": ["H175–H176", "Si123–O120"]}, "outcome": "One saddle was found on the path.", "values": [{"quantity": "barrier, from the bound molecule to the highest saddle", "eV": {"r²SCAN+rVV10": 2.08, "HSE06-D3(BJ)": 2.06, "optB88-vdW": 2.2, "rev-vdW-DF2": 2.1, "ωB97M-V": 2.18, "r²SCAN+rVV10 in VASP": 2.08}, "agreement": "The slab's 5 methods with dispersion span 0.14 eV, or 7% of r²SCAN+rVV10's value."}, {"quantity": "energy of the highest saddle, from the reactants apart", "eV": {"r²SCAN+rVV10": 2.05, "HSE06-D3(BJ)": 2.0, "optB88-vdW": 2.13, "rev-vdW-DF2": 2.06, "ωB97M-V": 2.14, "r²SCAN+rVV10 in VASP": 2.05}, "agreement": "The slab's 5 methods with dispersion agree on the sign, and span 0.14 eV, or 7% of r²SCAN+rVV10's value."}, {"quantity": "reaction energy with all the products on the surface, from the reactants apart"}, {"quantity": "reaction energy with the by-product in the gas, from the reactants apart", "eV": {"r²SCAN+rVV10": 1.57, "HSE06-D3(BJ)": 1.65, "optB88-vdW": 1.67, "rev-vdW-DF2": 1.41, "ωB97M-V": 1.68, "r²SCAN+rVV10 in VASP": 1.56}, "agreement": "The slab's 5 methods with dispersion agree on the sign, and span 0.27 eV, or 17% of r²SCAN+rVV10's value."}, {"quantity": "desorption energy of the by-product, which includes the surface's relaxation afterwards, with no barrier searched for", "eV": {"r²SCAN+rVV10": 0.65, "HSE06-D3(BJ)": 0.79, "optB88-vdW": 0.8, "rev-vdW-DF2": 0.57, "ωB97M-V": 0.76, "r²SCAN+rVV10 in VASP": 0.65}, "agreement": "The slab's 5 methods with dispersion agree on the sign, and span 0.23 eV, or 35% of r²SCAN+rVV10's value."}], "states": [{"state": "the saddle", "is": "a saddle", "energy_eV": 2.05, "lengths_Å": {"Si123–H175": 1.84, "H176–O120": 1.09, "H175–H176": 1.2, "Si123–O120": 1.77}, "angles_deg": {"H176–H175–Si123": 74, "O120–Si123–H175": 72, "H175–H176–O120": 135, "Si123–O120–H176": 79}, "imaginary_wavenumber_per_cm": 847, "bonded_neighbours_Å": {"O120": "H176 1.09, Si123 1.77, Zr99 2.15", "Si123": "O120 1.77, H175 1.84, H176 1.90, C124 1.88, C128 1.88, C132 1.92", "H175": "Si123 1.84", "H176": "O120 1.09, Si123 1.90"}, "bader_charges_e": {"O120": -1.45, "Si123": 2.99, "H175": -0.59, "H176": 0.5}, "gap_eV": {"r²SCAN+rVV10": 2.96, "HSE06-D3(BJ)": 3.83}, "dipole_e_Å": -0.13}, {"state": "the path's end", "is": "a minimum", "energy_eV": 0.92, "lengths_Å": {"Si123–H175": 1.49, "H176–O120": 0.96, "H175–H176": 2.84, "Si123–O120": 3.62}, "bonded_neighbours_Å": {"O120": "H176 0.96, Zr99 2.07", "Si123": "H175 1.49, C124 1.87, C128 1.87, C132 1.88", "H175": "Si123 1.49", "H176": "O120 0.96"}, "bader_charges_e": {"O120": -1.24, "Si123": 2.9, "H175": -0.71, "H176": 0.55}, "gap_eV": {"r²SCAN+rVV10": 4.27, "HSE06-D3(BJ)": 5.36}, "dipole_e_Å": 0.1}, {"state": "the surface after the step", "is": "a minimum", "lengths_Å": {"H176–O120": 0.96}, "bonded_neighbours_Å": {"O120": "H176 0.96, Zr99 2.07", "H176": "O120 0.96"}, "bader_charges_e": {"O120": -1.24, "H176": 0.55}, "gap_eV": {"r²SCAN+rVV10": 4.24, "HSE06-D3(BJ)": 5.34}, "band_edges_from_the_vacuum_eV": {"r²SCAN+rVV10": {"highest_filled": -6.22, "lowest_empty": -1.98}, "HSE06-D3(BJ)": {"highest_filled": -6.92, "lowest_empty": -1.58}}, "dipole_e_Å": 0.09}]}], "rates": {"about": "Rates are by transition-state theory, from each named method's energies on r²SCAN+rVV10's structures, with a value for each temperature. The spread is the range of the methods' logarithms. rev-vdW-DF2 and optB88-vdW are close kin, so their agreement shows little. Gases are ideal, with their translation, rigid rotation, symmetry number and spin. Calculated vibrations are r²SCAN+rVV10's harmonic ones, of the whole molecule and of the surface's light atoms that it engages. A small imaginary one counts as real, and any under 50 cm⁻¹ is raised to that. Estimated vibrations come from a rule of ours, which turns a gas's rigid motions into soft vibrations and is fitted to calculated ones, so their prefactors are only typical ones. On 919 calculated states, most of them outside that fit, it misses the free energy's thermal part by 12% on average (about 13-fold in a rate at 280 °C), and by far more with bulky ligands, so it's shifted to match a like calculated state where there is one. Every site is taken to cover 0.2 nm², to match the calculated one, to ignore its neighbours and to trap each molecule that strikes it while it's empty. Desorption follows from that by detailed balance. “At once” marks a constant over kT/h, about 10¹³ s⁻¹, where this theory fails and no spread is given. A reaction's rate is how fast an unreacted site is converted for good, if that were its only reaction. A layer's group that leaves as a molecule counts as lost only once it's in the gas. The rate includes the wait for a molecule, so it can't exceed the collisions, and methods that all reach that limit may still differ on the barrier. Tunnelling, other conformers and a weakly bound molecule's free gliding are left out, so the spread isn't the whole error. These are single steps on an ideal face, and not rates of growth.", "celsius": [150, 250, 350, 450], "gas_pressure_Pa": 10, "log10_collisions_with_a_site_per_second": [5.3, 5.2, 5.2, 5.1], "the_whole_molecule": {"vibrations": "calculated", "entropy_of_adsorption_J_per_mol_K_at_250_C_and_1_bar": -36, "desorption": {"log10_prefactor_per_second_at_250_C": 10.9, "log10_rate_constant_per_second": {"r²SCAN+rVV10": [11.6, 11.5, 11.3, 11.3], "rev-vdW-DF2": [11.4, 11.3, 11.2, 11.1], "optB88-vdW": [11.2, 11.1, 11.1, 11.0], "HSE06-D3(BJ)": [11.3, 11.2, 11.2, 11.1], "ωB97M-V": [11.4, 11.3, 11.2, 11.2], "spread": [0.4, 0.4, 0.2, 0.3]}}, "log10_share_of_sites_taken_if_it_did_not_react": {"r²SCAN+rVV10": [-6.3, -6.2, -6.2, -6.1], "rev-vdW-DF2": [-6.1, -6.1, -6.1, -6.0], "optB88-vdW": [-5.9, -5.9, -5.9, -5.9], "HSE06-D3(BJ)": [-6.0, -6.0, -6.0, -5.9], "ωB97M-V": [-6.1, -6.1, -6.1, -6.0], "spread": [0.4, 0.3, 0.3, 0.2]}}, "reactions": [{"equation": "C₃H₉OSi* + H₂ → C₃H₁₀OSi + H*", "vibrations": "calculated", "over_its_transition_state_from_the_bound_molecule": {"log10_prefactor_per_second_at_250_C": 8.7, "arrhenius_activation_energy_eV_at_250_C": {"r²SCAN+rVV10": 1.09, "rev-vdW-DF2": 1.15, "optB88-vdW": 1.21, "HSE06-D3(BJ)": 1.12, "ωB97M-V": 1.22}, "log10_rate_constant_per_second": {"r²SCAN+rVV10": [-4.4, -1.9, -0.2, 1.0], "rev-vdW-DF2": [-5.0, -2.4, -0.6, 0.6], "optB88-vdW": [-5.8, -3.0, -1.2, 0.2], "HSE06-D3(BJ)": [-4.6, -2.1, -0.4, 0.9], "ωB97M-V": [-5.9, -3.1, -1.3, 0.1], "spread": [1.5, 1.2, 1.1, 0.9]}}, "log10_reverse_rate_constant_per_second": {"r²SCAN+rVV10": [11.9, 12.0, 12.1, 12.1], "rev-vdW-DF2": [11.6, 11.7, 11.9, 11.9], "optB88-vdW": [11.5, 11.7, 11.8, 11.9], "HSE06-D3(BJ)": [11.2, 11.4, 11.6, 11.7], "ωB97M-V": [10.5, 10.9, 11.1, 11.3], "spread": [1.4, 1.1, 1.0, 0.8]}, "desorption_of_its_by_product": {"log10_prefactor_per_second_at_250_C": 18.0, "arrhenius_activation_energy_eV_at_250_C": {"r²SCAN+rVV10": 1.0, "rev-vdW-DF2": 0.85, "optB88-vdW": 1.11, "HSE06-D3(BJ)": 1.15, "ωB97M-V": 1.04}, "log10_rate_constant_per_second": {"r²SCAN+rVV10": [6.1, 8.4, 9.9, 11.0], "rev-vdW-DF2": [7.9, 9.8, 11.1, 12.1], "optB88-vdW": [4.8, 7.3, 9.0, 10.3], "HSE06-D3(BJ)": [4.3, 6.9, 8.7, 10.0], "ωB97M-V": [5.6, 8.0, 9.6, 10.7], "spread": [3.6, 2.9, 2.4, 2.1]}}, "log10_chance_that_a_colliding_molecule_reacts_before_it_leaves": {"r²SCAN+rVV10": [-21.8, -17.0, -13.7, -11.4], "rev-vdW-DF2": [-20.1, -15.6, -12.7, -10.8], "optB88-vdW": [-23.7, -18.5, -15.0, -12.5], "HSE06-D3(BJ)": [-22.9, -17.8, -14.4, -12.0], "ωB97M-V": [-22.2, -17.3, -14.0, -11.7], "spread": [3.6, 2.9, 2.3, 1.7]}, "log10_rate_per_site_per_second_if_it_were_the_only_reaction": {"r²SCAN+rVV10": [-16.6, -11.8, -8.6, -6.3], "rev-vdW-DF2": [-14.9, -10.4, -7.5, -5.6], "optB88-vdW": [-18.4, -13.3, -9.8, -7.4], "HSE06-D3(BJ)": [-17.6, -12.6, -9.3, -6.9], "ωB97M-V": [-17.0, -12.1, -8.9, -6.6], "spread": [3.5, 2.9, 2.3, 1.8]}}, {"equation": "C₃H₉Si* + H₂ → C₃H₁₀Si + H*", "vibrations": "calculated and estimated", "over_its_transition_state_from_the_bound_molecule": {"log10_prefactor_per_second_at_250_C": 8.7, "log10_rate_constant_per_second": {"r²SCAN+rVV10": [-15.7, -11.1, -7.9, -5.6], "rev-vdW-DF2": [-16.0, -11.3, -8.1, -5.8], "optB88-vdW": [-17.1, -12.2, -8.8, -6.4], "HSE06-D3(BJ)": [-15.4, -10.8, -7.7, -5.5], "ωB97M-V": [-16.9, -12.0, -8.7, -6.3], "spread": [1.7, 1.4, 1.1, 0.9]}}, "log10_rate_per_site_per_second_if_it_were_the_only_reaction": {"r²SCAN+rVV10": [-22.1, -17.3, -14.1, -11.7], "rev-vdW-DF2": [-22.1, -17.4, -14.1, -11.8], "optB88-vdW": [-23.0, -18.1, -14.8, -12.3], "HSE06-D3(BJ)": [-21.5, -16.8, -13.7, -11.4], "ωB97M-V": [-23.1, -18.1, -14.8, -12.4], "spread": [1.6, 1.3, 1.1, 1.0]}}]}, "notes_on_the_results": {"doubts": ["Every OH bridges two Zr, whereas half of those on the like face of HfO₂ are terminal, so the two differ in their sites as well as their cation."]}, "run_times": ["r²SCAN+rVV10 relaxation in our DFT code, with the learned potential PET-MAD choosing the steps, 9 runs (161 to 176 atoms): 65 to 149 s each on 16 vCPUs (AMD EPYC).", "r²SCAN+rVV10 single point in our DFT code, with a search for lower electronic states, 15 runs (161 to 176 atoms): 115 to 199 s each on 16 vCPUs (AMD EPYC, Intel Xeon).", "r²SCAN+rVV10 relaxation of a molecule in our DFT code, with the learned potential PET-MAD choosing the steps, 3 runs (2 to 15 atoms): 13 to 58 s each on 8 vCPUs (AMD EPYC, Intel Xeon).", "r²SCAN+rVV10 single point of a molecule in our DFT code, with a search for lower electronic states, 3 runs (2 to 15 atoms): 18 to 57 s each on 8 vCPUs (AMD EPYC, Intel Xeon).", "search for the step's paths with the learned potential PET-MAD and D3(BJ), 2 runs (176 atoms): 4,632 to 6,622 s each on 32 vCPUs (AMD EPYC, Intel Xeon).", "r²SCAN+rVV10 search for saddles and their ends in our DFT code, with the learned potential PET-MAD choosing the steps, 2 runs (176 atoms): 1,180 to 1,494 s each on 16 vCPUs (AMD EPYC).", "anneals by molecular dynamics, and relaxations with a learned potential, and not DFT, 2 runs (161 to 162 atoms): 64 to 67 s each on one shared H100.", "rev-vdW-DF2 single point of a molecule in our DFT code, with a search for lower electronic states, 3 runs (2 to 15 atoms): 10 to 44 s each on 8 vCPUs (AMD EPYC).", "optB88-vdW single point of a molecule in our DFT code, with a search for lower electronic states, 3 runs (2 to 15 atoms): 10 to 33 s each on 8 vCPUs (AMD EPYC).", "HSE06-D3(BJ) single point of a molecule in our DFT code, with a search for lower electronic states, 3 runs (2 to 15 atoms): 9 to 62 s each on 8 vCPUs (AMD EPYC).", "ωB97M-V single point of a molecule in our DFT code, with a search for lower electronic states, 3 runs (2 to 15 atoms): 25 to 147 s each on 8 vCPUs (AMD EPYC).", "rev-vdW-DF2 single point in our DFT code, with a search for lower electronic states (174 atoms): 63 s on 16 vCPUs (AMD EPYC).", "optB88-vdW single point in our DFT code, with a search for lower electronic states (174 atoms): 78 s on 16 vCPUs (AMD EPYC).", "HSE06-D3(BJ) single point in our DFT code, with a search for lower electronic states (174 atoms): 19 s on one H200.", "ωB97M-V single point in our DFT code, with a search for lower electronic states (174 atoms): 48 s on one H200.", "rev-vdW-DF2 single points on 4 structures in our DFT code, with a search for lower electronic states, 2 runs (176 atoms): 260 to 269 s each on 16 vCPUs (AMD EPYC).", "optB88-vdW single points on 4 structures in our DFT code, with a search for lower electronic states, 2 runs (176 atoms): 286 to 299 s each on 16 vCPUs (AMD EPYC).", "HSE06-D3(BJ) single points on 4 structures in our DFT code, with a search for lower electronic states, 2 runs (176 atoms): 87 to 92 s each on one H200.", "ωB97M-V single points on 4 structures in our DFT code, with a search for lower electronic states, 2 runs (176 atoms): 197 to 217 s each on one H200.", "r²SCAN+rVV10 force constants by finite differences in our DFT code, 9 runs (161 to 176 atoms): 119 to 1,757 s each on 16 vCPUs (AMD EPYC).", "r²SCAN+rVV10 force constants by finite differences in our DFT code, 2 runs (2 to 15 atoms): 25 to 777 s each on 8 vCPUs (AMD EPYC)."]}